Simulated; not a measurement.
{"formula": "LaNi4Pd", "space_group": "Cmmm", "property": "electric field gradients and quadrupole couplings", "method": {"name": "r²SCAN", "program": "our DFT code", "known_error": "In our tests on 74 crystals, none a known magnet or with a U, 83 quadrupole couplings lay typically 10% from the measured ones, but small ones can be far off, and in four salts with nearly degenerate d orbitals Fe's Mössbauer splittings were mostly 1.6 to 3 times too large."}, "notes": ["The gradients are for atoms at rest. Vzz is the tensor's principal value of largest size. A coupling is the size of eQVzz/h, for the isotope's tabulated quadrupole moment Q (Stone, IAEA, INDC(NDS)-0833, 2021). A site's number counts its element's sites in the structure's order.", "The gradient at Pd is what is left of large parts that cancel. In our repeats of gradients over 0.3 × 10²¹ V/m² that passed our other checks, our DFT code's and VASP's sizes differed by over a quarter at 3 of 36 sites of Pd and 12 of 55 of Pt.", "The gradients are those of the magnetic state, whose order, uneven filling of the orbitals or slight distortion can give a site a gradient or an asymmetry that the structure's symmetry forbids. Where it makes a site's atoms differ, the largest is given. An NQR line leaves out the hyperfine field of that order, which would split it.", "The remaining notes are on the crystal's structure and ground state.", "r²SCAN can give a metal moments that are too large, or that the real one lacks, and can choose the wrong order."], "caution": "Some of these results are doubtful; see the notes after them.", "structure": {"cell": {"a": 4.872, "b": 9.166, "c": 4.001}, "sites": [["La", "2a", 0, 0, 0], ["Ni", "4f", 0.25, 0.25, 0.5], ["Ni", "4i", 0, 0.3116, 0], ["Pd", "2c", 0.5, 0, 0.5]], "relaxed_in": "r²SCAN", "starting_structure": "a guess, made by putting other elements into another crystal's structure, and relaxing or resizing it with learned potentials"}, "values": {"sites": {"La": {"Vzz_1e21_V_per_m2": 8.26, "asymmetry": 0.04, "Vzz_axis": "along c", "isotope": "139La", "quadrupole_coupling_size_MHz": 41.2, "highest_NQR_line_MHz": 8.82}, "Ni1": {"Vzz_1e21_V_per_m2": 1.82, "asymmetry": 0.47, "isotope": "61Ni", "quadrupole_coupling_size_MHz": 7.14, "highest_NQR_line_MHz": 3.7}, "Ni2": {"Vzz_1e21_V_per_m2": -1.95, "asymmetry": 0.32, "isotope": "61Ni", "quadrupole_coupling_size_MHz": 7.62, "highest_NQR_line_MHz": 3.88}, "Pd": {"Vzz_1e21_V_per_m2": -13.0, "asymmetry": 0.66, "isotope": "105Pd", "quadrupole_coupling_size_MHz": 208, "highest_NQR_line_MHz": 58.1}}}, "ground_state": {"method": "r²SCAN", "program": "our DFT code", "energy_above_hull_meV_per_atom": 14, "magnetic_order": "ferromagnetic"}, "notes_on_the_results": {"notes": ["The gradient at Ni1 and Ni2 is less sure than the known error says. In our repeats of gradients over 0.3 × 10²¹ V/m² that passed our other checks, our DFT code's and VASP's sizes differed by over a quarter at 17 of 48 sites of Ni and 12 of 44 of Ir, against 4% of all others.", "At Ni1, Ni2 and Pd, a coarser mesh of k-points may change the gradient by up to a quarter, or by 0.04 × 10²¹ V/m² where it is small."]}, "run_times": {"this_property": ["Our DFT code, r²SCAN single point with electric field gradients, 2 runs (6 atoms, spin-polarised): 55 s (2,048 k-points) and 86 s (4,320 k-points) on 16 vCPUs (AMD EPYC)."]}}